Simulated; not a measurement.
{"material": "amorphous Ga₀.₉Er₀.₁O₁.₀₉N₀.₂₇ on GaN", "family": "amorphous insulators on GaN and silicon carbide", "design": {"channel": "GaN", "host": "Ga", "guest": "Er", "share": 0.1, "nitrogen": 0.2}, "what": "one periodic stack of amorphous Ga₀.₉Er₀.₁O₁.₀₉N₀.₂₇ and GaN(0001), with two interfaces", "formula": "Er6Ga171H18N137O69", "method": "Quenched from the melt with the learned potential PET-MAD, and partly relaxed in r²SCAN (our DFT code) with the channel's inner planes held. The barriers use this stack's line-up, HSE06 edges for the channel, and dielectric-dependent PBE0 edges for the vibrating glass. The channel is two mirrored halves, whose backs are capped with hydrogen and face each other across a gap.", "check_against_measurements": {"summary": "Barriers for holes were compared with 18 photoemission values from three groups, mostly of simple oxides on GaN. A change of insulator within one group's values was 0.63 eV off, against 1.03 eV for predicting no change, but among the metal oxides alone it was hardly better than predicting no change. Barriers for electrons failed the same check (1.6 eV off, no better than no change), and oxynitrides, the interface's own dipole and the other properties are unchecked.", "properties": {"barrier for holes": {"bar": "missed, with an error in a change of 0.63 eV, where 0.5 was allowed and predicting no change gives 1.03", "least_change_taken_as_resolved": "0.65 eV"}}, "failed": {"barrier for electrons": "an error in a change of 1.63 eV, against a bar of 0.50 and 1.60 for predicting no change"}}, "known_limit": "Against 12 measured cases on GaN and SiC, ten of this method's conduction edges were within about 0.8 eV, as often high as low. MgO's was about 3 eV too low, and that of an oxide of Al and Ti 1.5 eV too high. So a change in the barrier for electrons between insulators was no better than predicting none. Where our DFT code holds a lanthanide's 4f shell in the core, it uses pslibrary's PAW files with an added f projector. That projector was set by agreement with VASP, so a repeat in VASP isn't wholly independent.", "caveats": ["The learned potential treated Er as Y. DFT has Er with its 4f shell in the core, so the edges leave out any 4f levels.", "By our own rule, a cell is partly crystallised if its cations' strongest Bragg peak is over half a perfect crystal's. Glassy ones have 0.15 to 0.4 of it, and some lie between.", "The hybrid's gaps of these glasses can miss those of real films by about 2 eV either way. Silica's is 9.9 eV against a measured 8.9 (Afanas'ev and Stesmans, 2000), and MgO's barriers on GaN are 2.3 eV for holes and 0.1 for electrons, against a measured 1.2 and 2.8 (Supardan and colleagues, 2019)."], "against_photoemission": "This very pair wasn't compared. In the check's Ga₂O₃ on GaN, the insulator's conduction edge over the channel's valence edge is 0.38 eV below one group's measured value, and the barrier for holes is within 0.1 eV of one group's measured value. Nitrogen moves the valence edge, and this design may miss by another amount.", "quench_ps": 14.1, "partly_crystallised": false, "strongest_bragg_peak_of_the_cations": 0.206, "barriers_ev": {"electrons": 0.67, "holes": 0.065}, "r2scan_gap_at_one_k_point_ev": 1.277, "largest_force_left_ev_angstrom": 0.056, "structure_from_learned_potential": {"lattice_angstrom": [[9.567, 5.524, 0.0], [-9.567, 5.524, 0.0], [0.0, 0.0, 47.394]], "sites_fractional": [["Ga", 0.0068, 0.5025, 0.5927], ["Ga", 0.1717, 0.832, 0.5915], ["Ga", 0.002, 0.9958, 0.5915], ["Ga", 0.1698, 0.3317, 0.59], ["Ga", 0.3355, 0.6663, 0.5908], ["Ga", 0.3333, 0.1642, 0.5912], ["Ga", 0.4983, 0.4971, 0.5917], ["Ga", 0.6684, 0.8303, 0.5904], ["Ga", 0.5059, 0.9979, 0.5938], ["Ga", 0.6677, 0.3292, 0.5924], ["Ga", 0.8341, 0.6659, 0.5925], ["Ga", 0.8401, 0.1712, 0.5889], ["N", 0.1697, 0.6667, 0.5781], ["N", 0.3402, 0.0001, 0.5793], ["N", 0.1658, 0.1627, 0.5777], ["N", 0.335, 0.4996, 0.5777], ["N", 0.5032, 0.8331, 0.5782], ["N", 0.5007, 0.3312, 0.5787], ["N", 0.6667, 0.663, 0.578], ["N", 0.8361, 0.9989, 0.5787], ["N", 0.6684, 0.1649, 0.5785], ["N", 0.8367, 0.499, 0.5799], ["N", 0.0023, 0.8289, 0.5783], ["N", 0.006, 0.3377, 0.5775], ["Ga", 0.1668, 0.6665, 0.537], ["Ga", 0.3347, 0.0001, 0.5375], ["Ga", 0.1663, 0.1658, 0.5367], ["Ga", 0.3339, 0.5003, 0.5367], ["Ga", 0.5004, 0.8339, 0.5371], ["Ga", 0.5002, 0.3332, 0.5373], ["Ga", 0.6667, 0.6658, 0.537], ["Ga", 0.8339, 0.9995, 0.5369], ["Ga", 0.6659, 0.1663, 0.5372], ["Ga", 0.834, 0.5, 0.5379], ["Ga", 0.0001, 0.8323, 0.5372], ["Ga", 0.0012, 0.3348, 0.5366], ["N", 0.0, 0.5, 0.5237], ["N", 0.1667, 0.8333, 0.5237], ["N", 0.0, 0.0, 0.5237], ["N", 0.1667, 0.3333, 0.5237], ["N", 0.3333, 0.6667, 0.5237], ["N", 0.3333, 0.1667, 0.5237], ["N", 0.5, 0.5, 0.5237], ["N", 0.6667, 0.8333, 0.5237], ["N", 0.5, 0.0, 0.5237], ["N", 0.6667, 0.3333, 0.5237], ["N", 0.8333, 0.6667, 0.5237], ["N", 0.8333, 0.1667, 0.5237], ["Ga", 0.0, 0.5, 0.4824], ["Ga", 0.1667, 0.8333, 0.4824], ["Ga", 0.0, 0.0, 0.4824], ["Ga", 0.1667, 0.3333, 0.4824], ["Ga", 0.3333, 0.6667, 0.4824], ["Ga", 0.3333, 0.1667, 0.4824], ["Ga", 0.5, 0.5, 0.4824], ["Ga", 0.6667, 0.8333, 0.4824], ["Ga", 0.5, 0.0, 0.4824], ["Ga", 0.6667, 0.3333, 0.4824], ["Ga", 0.8333, 0.6667, 0.4824], ["Ga", 0.8333, 0.1667, 0.4824], ["N", 0.1667, 0.6667, 0.4689], ["N", 0.3333, 1.0, 0.4689], ["N", 0.1667, 0.1667, 0.4689], ["N", 0.3333, 0.5, 0.4689], ["N", 0.5, 0.8333, 0.4689], ["N", 0.5, 0.3333, 0.4689], ["N", 0.6667, 0.6667, 0.4689], ["N", 0.8333, 1.0, 0.4689], ["N", 0.6667, 0.1667, 0.4689], ["N", 0.8333, 0.5, 0.4689], ["N", 0.0, 0.8333, 0.4689], ["N", 1.0, 0.3333, 0.4689], ["Ga", 0.1667, 0.6667, 0.4276], ["Ga", 0.3333, 1.0, 0.4276], ["Ga", 0.1667, 0.1667, 0.4276], ["Ga", 0.3333, 0.5, 0.4276], ["Ga", 0.5, 0.8333, 0.4276], ["Ga", 0.5, 0.3333, 0.4276], ["Ga", 0.6667, 0.6667, 0.4276], ["Ga", 0.8333, 1.0, 0.4276], ["Ga", 0.6667, 0.1667, 0.4276], ["Ga", 0.8333, 0.5, 0.4276], ["Ga", 0.0, 0.8333, 0.4276], ["Ga", 1.0, 0.3333, 0.4276], ["N", 0.0, 0.5, 0.4141], ["N", 0.1667, 0.8333, 0.4141], ["N", 0.0, 0.0, 0.4141], ["N", 0.1667, 0.3333, 0.4141], ["N", 0.3333, 0.6667, 0.4141], ["N", 0.3333, 0.1667, 0.4141], ["N", 0.5, 0.5, 0.4141], ["N", 0.6667, 0.8333, 0.4141], ["N", 0.5, 0.0, 0.4141], ["N", 0.6667, 0.3333, 0.4141], ["N", 0.8333, 0.6667, 0.4141], ["N", 0.8333, 0.1667, 0.4141], ["Ga", 0.0, 0.5, 0.3728], ["Ga", 0.1667, 0.8333, 0.3728], ["Ga", 0.0, 0.0, 0.3728], ["Ga", 0.1667, 0.3333, 0.3728], ["Ga", 0.3333, 0.6667, 0.3728], ["Ga", 0.3333, 0.1667, 0.3728], ["Ga", 0.5, 0.5, 0.3728], ["Ga", 0.6667, 0.8333, 0.3728], ["Ga", 0.5, 0.0, 0.3728], ["Ga", 0.6667, 0.3333, 0.3728], ["Ga", 0.8333, 0.6667, 0.3728], ["Ga", 0.8333, 0.1667, 0.3728], ["N", 0.1667, 0.6667, 0.3593], ["N", 0.3333, 1.0, 0.3593], ["N", 0.1667, 0.1667, 0.3593], ["N", 0.3333, 0.5, 0.3593], ["N", 0.5, 0.8333, 0.3593], ["N", 0.5, 0.3333, 0.3593], ["N", 0.6667, 0.6667, 0.3593], ["N", 0.8333, 1.0, 0.3593], ["N", 0.6667, 0.1667, 0.3593], ["N", 0.8333, 0.5, 0.3593], ["N", 0.0, 0.8333, 0.3593], ["N", 1.0, 0.3333, 0.3593], ["H", 0.3333, 1.0, 0.3378], ["H", 0.1667, 0.1667, 0.3378], ["H", 0.3333, 0.5, 0.3378], ["H", 0.5, 0.8333, 0.3378], ["H", 0.6667, 0.6667, 0.3378], ["H", 0.6667, 0.1667, 0.3378], ["H", 0.8333, 0.5, 0.3378], ["H", 0.0, 0.8333, 0.3378], ["H", 1.0, 0.3333, 0.3378], ["Ga", 0.9964, 0.5009, 0.9989], ["Ga", 0.1657, 0.8304, 0.0009], ["Ga", 0.9958, 0.0004, 0.9992], ["Ga", 0.1589, 0.3311, 0.0005], ["Ga", 0.3283, 0.6627, 0.9994], ["Ga", 0.3263, 0.1662, 0.0004], ["Ga", 0.4942, 0.5005, 0.001], ["Ga", 0.6672, 0.8353, 0.9981], ["Ga", 0.4936, 0.9958, 0.0018], ["Ga", 0.656, 0.3309, 0.9994], ["Ga", 0.8283, 0.663, 0.0007], ["Ga", 0.8297, 0.1667, 0.0014], ["N", 0.1632, 0.664, 0.014], ["N", 0.3303, 0.0008, 0.0137], ["N", 0.1608, 0.165, 0.014], ["N", 0.3271, 0.4976, 0.0141], ["N", 0.4981, 0.831, 0.0129], ["N", 0.4927, 0.3327, 0.0136], ["N", 0.664, 0.6684, 0.0133], ["N", 0.8293, 0.9996, 0.0134], ["N", 0.6605, 0.1647, 0.0133], ["N", 0.8264, 0.4951, 0.013], ["N", 0.9973, 0.8321, 0.0123], ["N", 0.9937, 0.3338, 0.014], ["Ga", 0.1664, 0.6658, 0.0548], ["Ga", 0.333, 0.0003, 0.0551], ["Ga", 0.1659, 0.1666, 0.0548], ["Ga", 0.3324, 0.4997, 0.0549], ["Ga", 0.5, 0.8323, 0.0545], ["Ga", 0.4992, 0.3333, 0.0548], ["Ga", 0.6664, 0.6673, 0.0546], ["Ga", 0.8327, 0.9995, 0.0547], ["Ga", 0.6662, 0.1669, 0.0548], ["Ga", 0.8329, 0.499, 0.0545], ["Ga", 0.9998, 0.8335, 0.0544], ["Ga", 0.9998, 0.334, 0.0549], ["N", 0.0, 0.5, 0.0683], ["N", 0.1667, 0.8333, 0.0683], ["N", 0.0, 0.0, 0.0683], ["N", 0.1667, 0.3333, 0.0683], ["N", 0.3333, 0.6667, 0.0683], ["N", 0.3333, 0.1667, 0.0683], ["N", 0.5, 0.5, 0.0683], ["N", 0.6667, 0.8333, 0.0683], ["N", 0.5, 0.0, 0.0683], ["N", 0.6667, 0.3333, 0.0683], ["N", 0.8333, 0.6667, 0.0683], ["N", 0.8333, 0.1667, 0.0683], ["Ga", 0.0, 0.5, 0.1096], ["Ga", 0.1667, 0.8333, 0.1096], ["Ga", 0.0, 0.0, 0.1096], ["Ga", 0.1667, 0.3333, 0.1096], ["Ga", 0.3333, 0.6667, 0.1096], ["Ga", 0.3333, 0.1667, 0.1096], ["Ga", 0.5, 0.5, 0.1096], ["Ga", 0.6667, 0.8333, 0.1096], ["Ga", 0.5, 0.0, 0.1096], ["Ga", 0.6667, 0.3333, 0.1096], ["Ga", 0.8333, 0.6667, 0.1096], ["Ga", 0.8333, 0.1667, 0.1096], ["N", 0.1667, 0.6667, 0.1231], ["N", 0.3333, 1.0, 0.1231], ["N", 0.1667, 0.1667, 0.1231], ["N", 0.3333, 0.5, 0.1231], ["N", 0.5, 0.8333, 0.1231], ["N", 0.5, 0.3333, 0.1231], ["N", 0.6667, 0.6667, 0.1231], ["N", 0.8333, 1.0, 0.1231], ["N", 0.6667, 0.1667, 0.1231], ["N", 0.8333, 0.5, 0.1231], ["N", 0.0, 0.8333, 0.1231], ["N", 1.0, 0.3333, 0.1231], ["Ga", 0.1667, 0.6667, 0.1644], ["Ga", 0.3333, 1.0, 0.1644], ["Ga", 0.1667, 0.1667, 0.1644], ["Ga", 0.3333, 0.5, 0.1644], ["Ga", 0.5, 0.8333, 0.1644], ["Ga", 0.5, 0.3333, 0.1644], ["Ga", 0.6667, 0.6667, 0.1644], ["Ga", 0.8333, 1.0, 0.1644], ["Ga", 0.6667, 0.1667, 0.1644], ["Ga", 0.8333, 0.5, 0.1644], ["Ga", 0.0, 0.8333, 0.1644], ["Ga", 1.0, 0.3333, 0.1644], ["N", 0.0, 0.5, 0.1779], ["N", 0.1667, 0.8333, 0.1779], ["N", 0.0, 0.0, 0.1779], ["N", 0.1667, 0.3333, 0.1779], ["N", 0.3333, 0.6667, 0.1779], ["N", 0.3333, 0.1667, 0.1779], ["N", 0.5, 0.5, 0.1779], ["N", 0.6667, 0.8333, 0.1779], ["N", 0.5, 0.0, 0.1779], ["N", 0.6667, 0.3333, 0.1779], ["N", 0.8333, 0.6667, 0.1779], ["N", 0.8333, 0.1667, 0.1779], ["Ga", 0.0, 0.5, 0.2192], ["Ga", 0.1667, 0.8333, 0.2192], ["Ga", 0.0, 0.0, 0.2192], ["Ga", 0.1667, 0.3333, 0.2192], ["Ga", 0.3333, 0.6667, 0.2192], ["Ga", 0.3333, 0.1667, 0.2192], ["Ga", 0.5, 0.5, 0.2192], ["Ga", 0.6667, 0.8333, 0.2192], ["Ga", 0.5, 0.0, 0.2192], ["Ga", 0.6667, 0.3333, 0.2192], ["Ga", 0.8333, 0.6667, 0.2192], ["Ga", 0.8333, 0.1667, 0.2192], ["N", 0.1667, 0.6667, 0.2327], ["N", 0.3333, 1.0, 0.2327], ["N", 0.1667, 0.1667, 0.2327], ["N", 0.3333, 0.5, 0.2327], ["N", 0.5, 0.8333, 0.2327], ["N", 0.5, 0.3333, 0.2327], ["N", 0.6667, 0.6667, 0.2327], ["N", 0.8333, 1.0, 0.2327], ["N", 0.6667, 0.1667, 0.2327], ["N", 0.8333, 0.5, 0.2327], ["N", 0.0, 0.8333, 0.2327], ["N", 1.0, 0.3333, 0.2327], ["H", 0.3333, 1.0, 0.2542], ["H", 0.1667, 0.1667, 0.2542], ["H", 0.3333, 0.5, 0.2542], ["H", 0.5, 0.8333, 0.2542], ["H", 0.6667, 0.6667, 0.2542], ["H", 0.6667, 0.1667, 0.2542], ["H", 0.8333, 0.5, 0.2542], ["H", 0.0, 0.8333, 0.2542], ["H", 1.0, 0.3333, 0.2542], ["Er", 0.5026, 0.33, 0.9177], ["O", 0.9914, 0.0904, 0.7186], ["N", 0.9616, 0.3107, 0.9062], ["O", 0.4747, 0.2538, 0.8725], ["O", 0.3473, 0.6789, 0.63], ["Ga", 0.4971, 0.8222, 0.9456], ["N", 0.7, 0.4615, 0.6814], ["O", 0.9983, 0.9558, 0.6302], ["N", 0.034, 0.92, 0.7996], ["O", 0.7208, 0.8284, 0.8153], ["Ga", 0.3967, 0.6653, 0.8848], ["Ga", 0.4895, 0.9996, 0.6716], ["Ga", 0.832, 0.8388, 0.6513], ["O", 0.9002, 0.5462, 0.7196], ["O", 0.0127, 0.3044, 0.6831], ["N", 0.4841, 0.4914, 0.6328], ["O", 0.0761, 0.6835, 0.6787], ["O", 0.8318, 0.8012, 0.915], ["Ga", 0.5973, 0.2461, 0.8477], ["O", 0.8574, 0.6804, 0.868], ["Ga", 0.9083, 0.9573, 0.8223], ["N", 0.1701, 0.7106, 0.8026], ["O", 0.5007, 0.5451, 0.8264], ["O", 0.945, 0.9841, 0.8596], ["Ga", 0.1979, 0.3781, 0.6994], ["O", 0.6604, 0.3383, 0.6312], ["O", 0.343, 0.7302, 0.7338], ["Ga", 0.1601, 0.1805, 0.9407], ["O", 0.1705, 0.326, 0.6294], ["O", 0.8346, 0.994, 0.6702], ["Er", 0.1606, 0.7615, 0.7223], ["Ga", 0.2009, 0.6788, 0.653], ["O", 0.7355, 0.356, 0.7576], ["Ga", 0.1654, 0.9783, 0.646], ["Ga", 0.991, 0.5626, 0.7928], ["N", 0.2794, 0.0268, 0.9073], ["Ga", 0.9221, 0.103, 0.7568], ["N", 0.6487, 0.0617, 0.791], ["O", 0.4701, 0.8388, 0.9071], ["Ga", 0.9451, 0.1295, 0.8818], ["O", 0.0506, 0.7017, 0.9165], ["Ga", 0.997, 0.9355, 0.7065], ["O", 0.2359, 0.5745, 0.91], ["O", 0.4557, 0.2626, 0.7329], ["O", 0.2913, 0.476, 0.8693], ["Ga", 0.0242, 0.3054, 0.8157], ["Er", 0.0467, 0.8834, 0.8903], ["Ga", 0.1519, 0.1285, 0.7995], ["Ga", 0.8653, 0.1378, 0.6989], ["N", 0.2057, 0.4665, 0.8116], ["O", 0.8019, 0.6374, 0.9616], ["O", 0.5897, 0.7381, 0.8706], ["Ga", 0.7207, 0.2507, 0.7895], ["O", 0.5488, 0.0003, 0.6324], ["Ga", 0.906, 0.8276, 0.7666], ["O", 0.1966, 0.9258, 0.8516], ["O", 0.2428, 0.4171, 0.7382], ["Ga", 0.0243, 0.3399, 0.6453], ["N", 0.5209, 0.042, 0.8532], ["O", 0.0315, 0.0809, 0.9108], ["Ga", 0.1663, 0.8725, 0.8137], ["N", 0.9832, 0.1394, 0.7963], ["Ga", 0.6584, 0.2779, 0.6707], ["N", 0.3036, 0.2985, 0.6871], ["Ga", 0.7147, 0.6915, 0.8855], ["Ga", 0.3157, 0.4818, 0.9436], ["O", 0.6699, 0.825, 0.6305], ["Ga", 0.4883, 0.9718, 0.813], ["Ga", 0.3141, 0.4102, 0.8345], ["O", 0.611, 0.3048, 0.811], ["O", 0.0678, 0.5575, 0.8597], ["O", 0.2966, 0.1407, 0.9611], ["O", 0.9926, 0.0191, 0.9607], ["Er", 0.6714, 0.4835, 0.7328], ["O", 0.8042, 0.6629, 0.6318], ["Ga", 0.661, 0.6602, 0.9446], ["Ga", 0.8968, 0.5507, 0.8533], ["O", 0.3101, 0.3371, 0.9207], ["O", 0.8199, 0.1802, 0.9611], ["N", 0.7929, 0.909, 0.7564], ["Ga", 0.3202, 0.3189, 0.6485], ["Ga", 0.3595, 0.0873, 0.7596], ["O", 0.7786, 0.3597, 0.8608], ["Ga", 0.8949, 0.5763, 0.9374], ["O", 0.8635, 0.1933, 0.6277], ["N", 0.6711, 0.8362, 0.9562], ["Ga", 0.5388, 0.7268, 0.8321], ["N", 0.0011, 0.5084, 0.9584], ["Ga", 0.3339, 0.15, 0.7009], ["O", 0.2968, 0.1533, 0.6299], ["Ga", 0.8037, 0.3238, 0.898], ["Ga", 0.6524, 0.1609, 0.9484], ["Ga", 0.9067, 0.4055, 0.7398], ["O", 0.867, 0.5797, 0.8164], ["O", 0.2009, 0.8283, 0.9625], ["O", 0.8744, 0.7765, 0.6846], ["O", 0.546, 0.7118, 0.6827], ["Ga", 0.4924, 0.6621, 0.6466], ["O", 0.7681, 0.0168, 0.8992], ["Ga", 0.3533, 0.3442, 0.7494], ["Ga", 0.3957, 0.7015, 0.6997], ["O", 0.3496, 0.8261, 0.6796], ["Er", 0.6516, 0.5224, 0.8012], ["O", 0.0134, 0.2718, 0.8547], ["O", 0.3161, 0.995, 0.7265], ["O", 0.0661, 0.5478, 0.757], ["O", 0.9086, 0.3667, 0.8001], ["Er", 0.2887, 0.6002, 0.7712], ["N", 0.6925, 0.1277, 0.6806], ["O", 0.2471, 0.5499, 0.6812], ["O", 0.4605, 0.1492, 0.6744], ["O", 0.5881, 0.562, 0.9109], ["O", 0.0467, 0.5085, 0.6318], ["O", 0.882, 0.2284, 0.7357], ["Ga", 0.3585, 0.0493, 0.8719], ["O", 0.247, 0.1683, 0.7655], ["O", 0.3813, 0.7376, 0.8493], ["N", 0.146, 0.3295, 0.9606], ["Ga", 0.6685, 0.9061, 0.7828], ["O", 0.1918, 0.8371, 0.6306], ["O", 0.4941, 0.9903, 0.9597], ["O", 0.1598, 0.9936, 0.6841], ["O", 0.0261, 0.8482, 0.7365], ["Ga", 0.5992, 0.9975, 0.887], ["Ga", 0.8467, 0.9595, 0.9328], ["O", 0.35, 0.0031, 0.7947], ["O", 0.7584, 0.4453, 0.9147], ["O", 0.479, 0.7856, 0.7975], ["Ga", 0.1719, 0.6607, 0.9397], ["Ga", 0.2107, 0.6221, 0.8322], ["O", 0.2771, 0.2359, 0.8258], ["Ga", 0.9911, 0.338, 0.9456], ["O", 0.6317, 0.1605, 0.9095], ["O", 0.7928, 0.6374, 0.7663], ["Ga", 0.7255, 0.039, 0.6477], ["Ga", 0.303, 0.9906, 0.9431], ["O", 0.4923, 0.511, 0.9618], ["O", 0.511, 0.4899, 0.7637], ["Ga", 0.1099, 0.4336, 0.8818], ["Ga", 0.8895, 0.6086, 0.6836], ["O", 0.6103, 0.2901, 0.9613], ["Ga", 0.6494, 0.4946, 0.6456], ["N", 0.3346, 0.6609, 0.9588]]}, "structure_after_r2scan": {"lattice_angstrom": [[9.567, 5.524, 0.0], [-9.567, 5.524, 0.0], [0.0, 0.0, 47.394]], "sites_fractional": [["Ga", 0.0079, 0.5041, 0.593], ["Ga", 0.1726, 0.8339, 0.5918], ["Ga", 0.0036, 0.9978, 0.592], ["Ga", 0.1707, 0.3334, 0.5903], ["Ga", 0.3363, 0.6682, 0.5912], ["Ga", 0.3347, 0.1659, 0.5916], ["Ga", 0.4994, 0.4996, 0.5922], ["Ga", 0.6694, 0.8318, 0.5909], ["Ga", 0.5073, 0.9996, 0.5943], ["Ga", 0.669, 0.3314, 0.5928], ["Ga", 0.8352, 0.6678, 0.5927], ["Ga", 0.8415, 0.173, 0.5894], ["N", 0.1708, 0.6685, 0.5782], ["N", 0.3416, 0.0019, 0.5793], ["N", 0.167, 0.1645, 0.5778], ["N", 0.3358, 0.5016, 0.5778], ["N", 0.5044, 0.8349, 0.5784], ["N", 0.5018, 0.3332, 0.5789], ["N", 0.6678, 0.6649, 0.5781], ["N", 0.8375, 0.0006, 0.5789], ["N", 0.6698, 0.167, 0.5787], ["N", 0.8381, 0.5009, 0.58], ["N", 0.0034, 0.831, 0.5784], ["N", 0.0071, 0.3394, 0.5775], ["Ga", 0.1669, 0.6668, 0.5372], ["Ga", 0.3351, 0.0004, 0.5377], ["Ga", 0.1664, 0.1661, 0.5369], ["Ga", 0.3341, 0.5006, 0.537], ["Ga", 0.5006, 0.8341, 0.5373], ["Ga", 0.5003, 0.3335, 0.5376], ["Ga", 0.6667, 0.6661, 0.5372], ["Ga", 0.8341, 0.9997, 0.5372], ["Ga", 0.6659, 0.1665, 0.5374], ["Ga", 0.8342, 0.5004, 0.5381], ["Ga", 0.0002, 0.8326, 0.5374], ["Ga", 0.0014, 0.3351, 0.5367], ["N", 0.0, 0.5, 0.5237], ["N", 0.1667, 0.8333, 0.5237], ["N", 0.0, 0.0, 0.5237], ["N", 0.1667, 0.3333, 0.5237], ["N", 0.3333, 0.6667, 0.5237], ["N", 0.3333, 0.1667, 0.5237], ["N", 0.5, 0.5, 0.5237], ["N", 0.6667, 0.8333, 0.5237], ["N", 0.5, 0.0, 0.5237], ["N", 0.6667, 0.3333, 0.5237], ["N", 0.8333, 0.6667, 0.5237], ["N", 0.8333, 0.1667, 0.5237], ["Ga", 0.0, 0.5, 0.4824], ["Ga", 0.1667, 0.8333, 0.4824], ["Ga", 0.0, 0.0, 0.4824], ["Ga", 0.1667, 0.3333, 0.4824], ["Ga", 0.3333, 0.6667, 0.4824], ["Ga", 0.3333, 0.1667, 0.4824], ["Ga", 0.5, 0.5, 0.4824], ["Ga", 0.6667, 0.8333, 0.4824], ["Ga", 0.5, 0.0, 0.4824], ["Ga", 0.6667, 0.3333, 0.4824], ["Ga", 0.8333, 0.6667, 0.4824], ["Ga", 0.8333, 0.1667, 0.4824], ["N", 0.1667, 0.6667, 0.4689], ["N", 0.3333, 1.0, 0.4689], ["N", 0.1667, 0.1667, 0.4689], ["N", 0.3333, 0.5, 0.4689], ["N", 0.5, 0.8333, 0.4689], ["N", 0.5, 0.3333, 0.4689], ["N", 0.6667, 0.6667, 0.4689], ["N", 0.8333, 1.0, 0.4689], ["N", 0.6667, 0.1667, 0.4689], ["N", 0.8333, 0.5, 0.4689], ["N", 0.0, 0.8333, 0.4689], ["N", 1.0, 0.3333, 0.4689], ["Ga", 0.1667, 0.6667, 0.4276], ["Ga", 0.3333, 1.0, 0.4276], ["Ga", 0.1667, 0.1667, 0.4276], ["Ga", 0.3333, 0.5, 0.4276], ["Ga", 0.5, 0.8333, 0.4276], ["Ga", 0.5, 0.3333, 0.4276], ["Ga", 0.6667, 0.6667, 0.4276], ["Ga", 0.8333, 1.0, 0.4276], ["Ga", 0.6667, 0.1667, 0.4276], ["Ga", 0.8333, 0.5, 0.4276], ["Ga", 0.0, 0.8333, 0.4276], ["Ga", 1.0, 0.3333, 0.4276], ["N", 0.0, 0.5, 0.4141], ["N", 0.1667, 0.8333, 0.4141], ["N", 0.0, 0.0, 0.4141], ["N", 0.1667, 0.3333, 0.4141], ["N", 0.3333, 0.6667, 0.4141], ["N", 0.3333, 0.1667, 0.4141], ["N", 0.5, 0.5, 0.4141], ["N", 0.6667, 0.8333, 0.4141], ["N", 0.5, 0.0, 0.4141], ["N", 0.6667, 0.3333, 0.4141], ["N", 0.8333, 0.6667, 0.4141], ["N", 0.8333, 0.1667, 0.4141], ["Ga", 0.0, 0.5, 0.3728], ["Ga", 0.1667, 0.8333, 0.3728], ["Ga", 0.0, 0.0, 0.3728], ["Ga", 0.1667, 0.3333, 0.3728], ["Ga", 0.3333, 0.6667, 0.3728], ["Ga", 0.3333, 0.1667, 0.3728], ["Ga", 0.5, 0.5, 0.3728], ["Ga", 0.6667, 0.8333, 0.3728], ["Ga", 0.5, 0.0, 0.3728], ["Ga", 0.6667, 0.3333, 0.3728], ["Ga", 0.8333, 0.6667, 0.3728], ["Ga", 0.8333, 0.1667, 0.3728], ["N", 0.1667, 0.6667, 0.3593], ["N", 0.3333, 1.0, 0.3593], ["N", 0.1667, 0.1667, 0.3593], ["N", 0.3333, 0.5, 0.3593], ["N", 0.5, 0.8333, 0.3593], ["N", 0.5, 0.3333, 0.3593], ["N", 0.6667, 0.6667, 0.3593], ["N", 0.8333, 1.0, 0.3593], ["N", 0.6667, 0.1667, 0.3593], ["N", 0.8333, 0.5, 0.3593], ["N", 0.0, 0.8333, 0.3593], ["N", 1.0, 0.3333, 0.3593], ["H", 0.3333, 1.0, 0.3378], ["H", 0.1667, 0.1667, 0.3378], ["H", 0.3333, 0.5, 0.3378], ["H", 0.5, 0.8333, 0.3378], ["H", 0.6667, 0.6667, 0.3378], ["H", 0.6667, 0.1667, 0.3378], ["H", 0.8333, 0.5, 0.3378], ["H", 0.0, 0.8333, 0.3378], ["H", 1.0, 0.3333, 0.3378], ["Ga", 0.9975, 0.5015, 0.9987], ["Ga", 0.1672, 0.8314, 0.0008], ["Ga", 0.9965, 0.0016, 0.9991], ["Ga", 0.1605, 0.3316, 0.0002], ["Ga", 0.3295, 0.6636, 0.9993], ["Ga", 0.3262, 0.1656, 0.0005], ["Ga", 0.4956, 0.5018, 0.0009], ["Ga", 0.6683, 0.8357, 0.998], ["Ga", 0.4949, 0.9964, 0.0016], ["Ga", 0.6556, 0.3308, 0.999], ["Ga", 0.8297, 0.6632, 0.0005], ["Ga", 0.8305, 0.1678, 0.0011], ["N", 0.1642, 0.6645, 0.0141], ["N", 0.3319, 0.0012, 0.014], ["N", 0.1613, 0.1656, 0.0142], ["N", 0.3283, 0.4983, 0.0141], ["N", 0.4993, 0.8318, 0.013], ["N", 0.4931, 0.3332, 0.0135], ["N", 0.6659, 0.6692, 0.0134], ["N", 0.8299, 0.0006, 0.0134], ["N", 0.6614, 0.1657, 0.0133], ["N", 0.827, 0.4949, 0.0129], ["N", 0.9984, 0.833, 0.0123], ["N", 0.9951, 0.3344, 0.0139], ["Ga", 0.1664, 0.6658, 0.0547], ["Ga", 0.3332, 0.0004, 0.055], ["Ga", 0.1658, 0.1668, 0.0548], ["Ga", 0.3324, 0.4998, 0.0548], ["Ga", 0.5002, 0.8325, 0.0544], ["Ga", 0.4992, 0.3334, 0.0546], ["Ga", 0.6666, 0.6675, 0.0545], ["Ga", 0.8327, 0.9997, 0.0545], ["Ga", 0.6662, 0.167, 0.0547], ["Ga", 0.8328, 0.4989, 0.0543], ["Ga", 0.9999, 0.8337, 0.0542], ["Ga", 0.9998, 0.3341, 0.0547], ["N", 0.0, 0.5, 0.0683], ["N", 0.1667, 0.8333, 0.0683], ["N", 0.0, 0.0, 0.0683], ["N", 0.1667, 0.3333, 0.0683], ["N", 0.3333, 0.6667, 0.0683], ["N", 0.3333, 0.1667, 0.0683], ["N", 0.5, 0.5, 0.0683], ["N", 0.6667, 0.8333, 0.0683], ["N", 0.5, 0.0, 0.0683], ["N", 0.6667, 0.3333, 0.0683], ["N", 0.8333, 0.6667, 0.0683], ["N", 0.8333, 0.1667, 0.0683], ["Ga", 0.0, 0.5, 0.1096], ["Ga", 0.1667, 0.8333, 0.1096], ["Ga", 0.0, 0.0, 0.1096], ["Ga", 0.1667, 0.3333, 0.1096], ["Ga", 0.3333, 0.6667, 0.1096], ["Ga", 0.3333, 0.1667, 0.1096], ["Ga", 0.5, 0.5, 0.1096], ["Ga", 0.6667, 0.8333, 0.1096], ["Ga", 0.5, 0.0, 0.1096], ["Ga", 0.6667, 0.3333, 0.1096], ["Ga", 0.8333, 0.6667, 0.1096], ["Ga", 0.8333, 0.1667, 0.1096], ["N", 0.1667, 0.6667, 0.1231], ["N", 0.3333, 1.0, 0.1231], ["N", 0.1667, 0.1667, 0.1231], ["N", 0.3333, 0.5, 0.1231], ["N", 0.5, 0.8333, 0.1231], ["N", 0.5, 0.3333, 0.1231], ["N", 0.6667, 0.6667, 0.1231], ["N", 0.8333, 1.0, 0.1231], ["N", 0.6667, 0.1667, 0.1231], ["N", 0.8333, 0.5, 0.1231], ["N", 0.0, 0.8333, 0.1231], ["N", 1.0, 0.3333, 0.1231], ["Ga", 0.1667, 0.6667, 0.1644], ["Ga", 0.3333, 1.0, 0.1644], ["Ga", 0.1667, 0.1667, 0.1644], ["Ga", 0.3333, 0.5, 0.1644], ["Ga", 0.5, 0.8333, 0.1644], ["Ga", 0.5, 0.3333, 0.1644], ["Ga", 0.6667, 0.6667, 0.1644], ["Ga", 0.8333, 1.0, 0.1644], ["Ga", 0.6667, 0.1667, 0.1644], ["Ga", 0.8333, 0.5, 0.1644], ["Ga", 0.0, 0.8333, 0.1644], ["Ga", 1.0, 0.3333, 0.1644], ["N", 0.0, 0.5, 0.1779], ["N", 0.1667, 0.8333, 0.1779], ["N", 0.0, 0.0, 0.1779], ["N", 0.1667, 0.3333, 0.1779], ["N", 0.3333, 0.6667, 0.1779], ["N", 0.3333, 0.1667, 0.1779], ["N", 0.5, 0.5, 0.1779], ["N", 0.6667, 0.8333, 0.1779], ["N", 0.5, 0.0, 0.1779], ["N", 0.6667, 0.3333, 0.1779], ["N", 0.8333, 0.6667, 0.1779], ["N", 0.8333, 0.1667, 0.1779], ["Ga", 0.0, 0.5, 0.2192], ["Ga", 0.1667, 0.8333, 0.2192], ["Ga", 0.0, 0.0, 0.2192], ["Ga", 0.1667, 0.3333, 0.2192], ["Ga", 0.3333, 0.6667, 0.2192], ["Ga", 0.3333, 0.1667, 0.2192], ["Ga", 0.5, 0.5, 0.2192], ["Ga", 0.6667, 0.8333, 0.2192], ["Ga", 0.5, 0.0, 0.2192], ["Ga", 0.6667, 0.3333, 0.2192], ["Ga", 0.8333, 0.6667, 0.2192], ["Ga", 0.8333, 0.1667, 0.2192], ["N", 0.1667, 0.6667, 0.2327], ["N", 0.3333, 1.0, 0.2327], ["N", 0.1667, 0.1667, 0.2327], ["N", 0.3333, 0.5, 0.2327], ["N", 0.5, 0.8333, 0.2327], ["N", 0.5, 0.3333, 0.2327], ["N", 0.6667, 0.6667, 0.2327], ["N", 0.8333, 1.0, 0.2327], ["N", 0.6667, 0.1667, 0.2327], ["N", 0.8333, 0.5, 0.2327], ["N", 0.0, 0.8333, 0.2327], ["N", 1.0, 0.3333, 0.2327], ["H", 0.3333, 1.0, 0.2542], ["H", 0.1667, 0.1667, 0.2542], ["H", 0.3333, 0.5, 0.2542], ["H", 0.5, 0.8333, 0.2542], ["H", 0.6667, 0.6667, 0.2542], ["H", 0.6667, 0.1667, 0.2542], ["H", 0.8333, 0.5, 0.2542], ["H", 0.0, 0.8333, 0.2542], ["H", 1.0, 0.3333, 0.2542], ["Er", 0.5115, 0.3346, 0.9162], ["O", 0.9962, 0.092, 0.7189], ["N", 0.967, 0.31, 0.906], ["O", 0.4817, 0.2567, 0.8725], ["O", 0.3497, 0.6838, 0.6302], ["Ga", 0.4993, 0.8226, 0.9454], ["N", 0.7019, 0.4687, 0.6815], ["O", 0.0023, 0.9606, 0.6307], ["N", 0.0425, 0.9302, 0.7996], ["O", 0.7243, 0.8399, 0.8164], ["Ga", 0.3984, 0.6641, 0.8843], ["Ga", 0.4946, 0.0089, 0.6721], ["Ga", 0.8352, 0.8441, 0.6517], ["O", 0.9006, 0.5363, 0.7181], ["O", 0.0195, 0.3109, 0.6837], ["N", 0.4856, 0.496, 0.6332], ["O", 0.0806, 0.6914, 0.6785], ["O", 0.8355, 0.8047, 0.9153], ["Ga", 0.6033, 0.2468, 0.8475], ["O", 0.8678, 0.6839, 0.871], ["Ga", 0.9145, 0.9661, 0.8222], ["N", 0.1627, 0.714, 0.8027], ["O", 0.5076, 0.5487, 0.8257], ["O", 0.9516, 0.9865, 0.8596], ["Ga", 0.2066, 0.3891, 0.7001], ["O", 0.6639, 0.3449, 0.6314], ["O", 0.3447, 0.7433, 0.734], ["Ga", 0.1652, 0.182, 0.9403], ["O", 0.1735, 0.3307, 0.6295], ["O", 0.8375, 0.999, 0.6704], ["Er", 0.1802, 0.7889, 0.7194], ["Ga", 0.2033, 0.6814, 0.6535], ["O", 0.7378, 0.3499, 0.7564], ["Ga", 0.1691, 0.9816, 0.6466], ["Ga", 0.9752, 0.582, 0.7904], ["N", 0.2833, 0.0285, 0.9074], ["Ga", 0.925, 0.1006, 0.7571], ["N", 0.6546, 0.0651, 0.7909], ["O", 0.4731, 0.8381, 0.9069], ["Ga", 0.9507, 0.1319, 0.8814], ["O", 0.0566, 0.7069, 0.9167], ["Ga", 0.0011, 0.9381, 0.7067], ["O", 0.2405, 0.5717, 0.9104], ["O", 0.4681, 0.2789, 0.7323], ["O", 0.2958, 0.4741, 0.8693], ["Ga", 0.0271, 0.3159, 0.8147], ["Er", 0.0504, 0.8876, 0.8901], ["Ga", 0.1584, 0.1386, 0.7992], ["Ga", 0.8723, 0.1434, 0.6994], ["N", 0.2113, 0.4741, 0.8111], ["O", 0.8052, 0.6379, 0.9616], ["O", 0.5917, 0.7375, 0.8706], ["Ga", 0.7278, 0.2539, 0.7895], ["O", 0.552, 0.0051, 0.6328], ["Ga", 0.9173, 0.8288, 0.7674], ["O", 0.1996, 0.9298, 0.8521], ["O", 0.2643, 0.4397, 0.7381], ["Ga", 0.0277, 0.3434, 0.6459], ["N", 0.5244, 0.0432, 0.853], ["O", 0.037, 0.0823, 0.9106], ["Ga", 0.173, 0.8819, 0.8141], ["N", 0.9882, 0.147, 0.7961], ["Ga", 0.6638, 0.2861, 0.6712], ["N", 0.3028, 0.3014, 0.6871], ["Ga", 0.72, 0.6956, 0.8856], ["Ga", 0.3189, 0.4834, 0.9432], ["O", 0.6716, 0.8273, 0.6308], ["Ga", 0.4935, 0.9751, 0.8127], ["Ga", 0.3184, 0.4159, 0.8337], ["O", 0.6136, 0.3059, 0.8107], ["O", 0.0732, 0.5601, 0.8606], ["O", 0.2887, 0.1324, 0.9621], ["O", 0.9911, 0.0232, 0.9609], ["Er", 0.6857, 0.4817, 0.7335], ["O", 0.806, 0.6678, 0.6317], ["Ga", 0.6656, 0.6627, 0.9444], ["Ga", 0.9019, 0.5523, 0.8553], ["O", 0.3205, 0.3379, 0.9217], ["O", 0.821, 0.1845, 0.9612], ["N", 0.7988, 0.9042, 0.7573], ["Ga", 0.3223, 0.3225, 0.6486], ["Ga", 0.3715, 0.1038, 0.7606], ["O", 0.7836, 0.3588, 0.8611], ["Ga", 0.8996, 0.579, 0.9369], ["O", 0.8674, 0.1981, 0.628], ["N", 0.6734, 0.8376, 0.9563], ["Ga", 0.5402, 0.7289, 0.8318], ["N", 0.0045, 0.5097, 0.9582], ["Ga", 0.3427, 0.1621, 0.7015], ["O", 0.2997, 0.1566, 0.6302], ["Ga", 0.8072, 0.3204, 0.898], ["Ga", 0.6525, 0.1618, 0.948], ["Ga", 0.9154, 0.407, 0.7404], ["O", 0.8619, 0.5823, 0.8199], ["O", 0.2053, 0.8289, 0.9629], ["O", 0.8787, 0.781, 0.6847], ["O", 0.5488, 0.7219, 0.683], ["Ga", 0.4943, 0.6669, 0.6472], ["O", 0.7722, 0.0186, 0.8989], ["Ga", 0.3744, 0.3671, 0.7499], ["Ga", 0.3996, 0.7106, 0.7007], ["O", 0.353, 0.8359, 0.6803], ["Er", 0.6565, 0.5199, 0.8024], ["O", 0.0154, 0.2739, 0.8538], ["O", 0.3267, 0.0121, 0.7272], ["O", 0.068, 0.5549, 0.757], ["O", 0.9122, 0.3801, 0.7996], ["Er", 0.2783, 0.6156, 0.7718], ["N", 0.6979, 0.1353, 0.681], ["O", 0.2527, 0.5595, 0.6814], ["O", 0.4665, 0.1588, 0.6747], ["O", 0.5946, 0.5623, 0.9108], ["O", 0.0494, 0.5111, 0.632], ["O", 0.889, 0.2291, 0.7362], ["Ga", 0.3623, 0.0519, 0.872], ["O", 0.2652, 0.1908, 0.7663], ["O", 0.3804, 0.7352, 0.8491], ["N", 0.1496, 0.3308, 0.9604], ["Ga", 0.6726, 0.9078, 0.7831], ["O", 0.1947, 0.8409, 0.6307], ["O", 0.4978, 0.9906, 0.96], ["O", 0.167, 0.9936, 0.6849], ["O", 0.0331, 0.8501, 0.7362], ["Ga", 0.6016, 0.996, 0.8865], ["Ga", 0.8488, 0.9623, 0.9327], ["O", 0.3568, 0.0102, 0.7945], ["O", 0.7628, 0.4419, 0.9152], ["O", 0.4789, 0.7895, 0.7973], ["Ga", 0.1755, 0.6612, 0.9396], ["Ga", 0.2074, 0.6254, 0.8316], ["O", 0.2805, 0.24, 0.8263], ["Ga", 0.9948, 0.3392, 0.9453], ["O", 0.6341, 0.1588, 0.9092], ["O", 0.8333, 0.6324, 0.7695], ["Ga", 0.7294, 0.0465, 0.6484], ["Ga", 0.3028, 0.99, 0.943], ["O", 0.4965, 0.5183, 0.9622], ["O", 0.542, 0.5038, 0.7636], ["Ga", 0.1142, 0.4329, 0.8812], ["Ga", 0.8936, 0.6123, 0.6839], ["O", 0.6065, 0.288, 0.9611], ["Ga", 0.6518, 0.5006, 0.6458], ["N", 0.3374, 0.6625, 0.959]]}, "definitions": "The barrier for holes is the channel's valence edge less the insulator's, and that for electrons is the insulator's conduction edge less the channel's. By our own rule, the glass's valence edge passes over one filled level for every 20 anions, which in oxides usually puts it 0.2 to 0.7 eV under the highest, and with nitrogen can put it further. Its conduction edge passes over up to as many empty levels that are spread over fewer than ten atoms.", "run_times": ["r²SCAN and HSE06 on the channel's crystal in our DFT code (4 atoms): 11 s on 16 vCPUs (Intel Xeon).", "melt, quench and vibrations of the glass with PET-MAD, 6 runs (123 atoms): 2,639 to 4,099 s each on 4 vCPUs (AMD EPYC).", "r²SCAN relaxation of the glass in our DFT code, 6 runs (123 atoms): 236 to 923 s each on 16 vCPUs (Intel Xeon).", "levels of the glass in our DFT code, once with HSE06 and twice with dielectric-dependent PBE0, 6 runs (123 atoms): 401 to 797 s each on 16 vCPUs (AMD EPYC, Intel Xeon).", "melt and quench of the insulator on the channel with PET-MAD, 10 runs (311 atoms): 807 to 2,038 s each on 16 vCPUs (AMD EPYC, Intel Xeon).", "r²SCAN relaxation of the stack in our DFT code, 10 runs (401 atoms): 485 to 1,051 s each on 16 vCPUs (AMD EPYC, Intel Xeon)."]}